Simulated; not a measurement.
{"step": "Ti(N(CH3)2)2Cl* → Ti(N(CH3)2)Cl* + N(CH3)2*", "face": "C49-TiSi₂(021)", "about": "Part of a network of reactions for the thermal atomic layer deposition of TiSi2 on itself. The slab was cut from the crystal at rev-vdW-DF2's lattice (a = 3.537, b = 13.585, c = 3.572 Å), and is 8.6 Å thick, with its lowest 56% of atoms held and Si outermost. In rev-vdW-DF2 it had the lowest surface energy, by only 0.1%, of 34 endings of 9 low-index faces that aren't polar, each in its smallest cell, at chemical potentials midway between those of the film's equilibria with its two neighbouring solids. In rev-vdW-DF2's tests of this slab with Cl, CO and an adatom, a finer k-mesh than the energies' moved an energy of adsorption by up to 0.010 eV (0.7%), a wider cell (where the site was the same) by 0.01 eV (0.8%), and more held layers by 0.04 eV (3.3%), where the percentages are of those energies' mean size. By rev-vdW-DF2's static energies this ending would take up more Si even at the film's Si-poor limit, so a lone fragment here binds to a face that would probably be partly covered. The solid TiSi2 of a cycle's reactions is the usual form, against which this one's static energy is -0.015 eV an atom in rev-vdW-DF2. The film is taken to be this form of the crystal, though it may grow in another, or be amorphous.", "method": "Plane-wave PAW DFT in our DFT code. rev-vdW-DF2 made the structures and vibrations, from starts that learned potentials proposed, and r²SCAN+rVV10, optB88-vdW and RPBE are single points on those structures. optB88-vdW is close kin to rev-vdW-DF2, so their agreement shows little, and RPBE has no dispersion, so it binds large fragments too weakly. A star marks what is adsorbed. Each fragment is alone in its cell on a clean face, where a film that grows is crowded and rough. Energies are electronic, with no zero-point energy unless they say so. The slab is Ti30Si60, with its lowest 50 atoms held, in a cell of 1.36 nm² by 25 Å, with a dipole correction. Its k-mesh is 2×2 shifted for structures and 3×3 for energies, which are extrapolated from a Gaussian smearing of 0.2 eV. Each energy had a search for lower electronic states. rev-vdW-DF2's also tested for a magnet, and the other methods have spin only where it found one. Wavenumbers are with the slab held still, so by the reduced mass the stretch of a bond to one of its atoms is too low, by up to about half where that atom is much the lighter. Reactants and products are each at their lowest found, and apart, from runs that aren't among those timed here. Atoms count as bonded within 1.22 times the sum of their covalent radii plus 0.1 Å, and hollows of different stacking aren't told apart.", "search": "The learned potential PET-MAD began 18 scans and 40 guesses with the bonds half made, and refined the lowest, which it also tried at 24 other places. Another learned potential climbed from 32 copies of the lowest tops. DFT tried 1 of the lowest paths, and a lower one may exist. Moves between sites and conformers are taken to be faster than the step. One calculator jumped between all these structures, which is the likely cause of any warning on its trajectory's energy.", "known_errors": ["Against 15 barriers of small molecules on Ru, Rh, Ir and NiAl, derived from measurements (three are those of functionals that match molecular beams, one of them RPBE), the mean absolute error was 0.41 eV (46% of the mean size) in rev-vdW-DF2, 0.50 (55%) in r²SCAN+rVV10, 0.35 (39%) in optB88-vdW and 0.16 (18%) in RPBE. On average rev-vdW-DF2 put the 7 from the gas 0.56 eV (77%) too low, the 5 splittings on the surface 0.29 eV (31%) too low and the 3 recombinations 0.28 eV (22%) too high. In rev-vdW-DF2, 29 differences between them of over 0.2 eV (0.87 on average) were 58% off, and 86% had the right sign. So rev-vdW-DF2 missed our pass mark (0.2 eV and 25%, with differences under 50% off and 85% right in sign). RPBE met it. Trends between faces are barely tested. No measured case had a halogen, a precursor or a large ligand, or was on Mo or a silicide.", "In all 26 whole reactions that were checked against tabulated enthalpies (of metal halides, carbonyls and RuO₄), all four methods put the way from the gaseous precursor to the film too far uphill, by a mean 1.6 to 1.9 eV a molecule (47% to 57% of the mean size). Their spread doesn't show this error, and how it's shared among the steps is unknown.", "A random 162 steps were searched again on PET-MAD alone, about three times as hard and from another seed. In rev-vdW-DF2 its top was over 0.1 eV lower (about 14% of a typical barrier) in 24, and that much higher in 11. Only 10 of the lower ones were converged saddles that lead to the products, and those were at most 0.5 eV lower.", "As a test of the program alone, VASP made r²SCAN+rVV10 single points on the same structures for 1099 steps of smaller fragments without spin. Its barriers differed from our DFT code's by a mean 0.004 eV (0.6% of their mean size), and by at most 0.03."], "outcome": "The top is a saddle that was converged on DFT's forces, with a negative curvature along its mode. DFT relaxations from its two sides gave the structures before and after it. Those could stop at 0.05 eV/Å, so either may be a shelf and no true minimum.", "top_above_the_reactants_eV": {"rev-vdW-DF2": 0.1, "r²SCAN+rVV10": 0.1, "optB88-vdW": 0.1, "RPBE": 0.02, "range": "0.08 eV, of values near zero (0.00 eV without RPBE)"}, "reaction_energy_eV": {"rev-vdW-DF2": -0.55, "r²SCAN+rVV10": -0.56, "optB88-vdW": -0.48, "RPBE": -0.43, "range": "0.13 eV, 26% of their mean size (0.08 eV without RPBE)", "signs": "agree"}, "rates": {"about": "By transition-state theory, at kT/h over the highest in free energy of the top and the two sides, with no tunnelling, diffusion or count of equivalent paths. Where two fragments meet, a constant is per site, and is to be multiplied by both coverages. The adsorbate's atoms vibrate harmonically on a rigid slab, with imaginary modes and those under 50 cm⁻¹ raised to that, which understates the entropy of what is loosely bound.", "°C": [200, 300, 400], "forward": {"rev-vdW-DF2_zero_point_change_to_the_top_eV": -0.03, "rev-vdW-DF2_prefactor_over_the_top_at_300_°C_per_s": "7.2e+12", "log10_rate_constant_per_s": {"rev-vdW-DF2": [12.1, 12.2, 12.4], "r²SCAN+rVV10": [12.0, 12.2, 12.3], "optB88-vdW": [12.0, 12.2, 12.3], "RPBE": [12.8, 12.9, 12.9], "range": [0.8, 0.7, 0.6], "range_without_RPBE": [0.1, 0.0, 0.1]}}, "backward": {"rev-vdW-DF2_zero_point_change_to_the_top_eV": -0.02, "rev-vdW-DF2_prefactor_over_the_top_at_300_°C_per_s": "7.1e+12", "log10_rate_constant_per_s": {"rev-vdW-DF2": [6.1, 7.3, 8.2], "r²SCAN+rVV10": [6.0, 7.2, 8.1], "optB88-vdW": [6.8, 7.9, 8.6], "RPBE": [8.2, 9.0, 9.6], "range": [2.2, 1.8, 1.5], "range_without_RPBE": [0.8, 0.7, 0.5]}}}, "in_rev-vdW-DF2": {"apart": {"Ti(N(CH3)2)2Cl*": "Ti to 4 Si and 2 Ti; N to 1 Si (×2)", "Ti(N(CH3)2)Cl*": "Ti to 4 Si and 2 Ti; N to 1 Si", "N(CH3)2*": "N to 1 Si and 1 Ti"}, "along_the_path": {"before": {"eV_against_the_top_on_the_structures_mesh": -0.09, "parting_Ti1–N6_Å": 2.3, "bonded": "Ti to 4 Si and 2 Ti; N to 1 Si (×2)"}, "top": {"eV_against_the_top_on_the_structures_mesh": 0.0, "parting_Ti1–N6_Å": 2.88, "bonded": "Ti to 4 Si and 2 Ti; N to 1 Si (×2)"}, "after": {"eV_against_the_top_on_the_structures_mesh": -0.12, "parting_Ti1–N6_Å": 3.68, "bonded": "Ti to 4 Si and 2 Ti; N to 1 Si (×2)"}}, "at_the_top": {"bonds_to_the_slab_Å": {"Ti1–Si(s)": [2.56, 2.69, 2.77, 2.88], "Ti1–Ti(s)": [2.9, 3.07], "N6–Si(s)": [1.78], "N15–Si(s)": [1.85]}, "own_bonds_Å": {"C2–N6": 1.46, "N6–C7": 1.46, "Ti1–N15": 2.19, "C11–N15": 1.48, "N15–C16": 1.48, "Ti1–Cl20": 2.27}, "bader_charge_e": -0.61, "bader_charges_e": {"Ti1": 1.4, "C2": 0.33, "N6": -1.39, "C7": 0.33, "C11": 0.28, "N15": -1.41, "C16": 0.29, "Cl20": -0.61}, "work_function_eV": {"clean": 4.95, "with_it": 4.4}, "d_band_centre_of_the_bonded_atoms_when_clean_eV": 1.01, "largest_move_of_a_slab_atom_Å": 0.28, "wavenumbers_cm-1": "54i 58 74 95 99 109 129 140 166 185 199 212 223 255 267 271 277 296 301 325 375 428 502 529 881 929 1006 1027 1064 1069 1100 1112 1127 1129 1200 1221 1378 1380 1401 1405 1411 1418 1422 1427 1429 1435 1443 1448 2883 2888 2898 2902 2941 2964 2967 2992 2996 3004 3005 3026", "structure_Å": "Ti1 0.00 0.00 0.98; C2 2.85 1.75 2.69; H3 2.57 1.38 3.69; H4 3.54 2.61 2.80; H5 3.38 0.94 2.16; N6 1.65 2.14 1.95; C7 0.88 3.11 2.73; H8 1.47 4.02 2.93; H9 0.59 2.66 3.70; H10 -0.03 3.40 2.19; C11 -2.39 1.41 2.22; H12 -2.06 2.27 1.62; H13 -3.48 1.52 2.40; H14 -1.87 1.41 3.19; N15 -2.12 0.14 1.51; C16 -2.62 -0.99 2.33; H17 -2.19 -0.92 3.34; H18 -3.72 -0.94 2.40; H19 -2.33 -1.95 1.89; Cl20 0.61 -0.70 3.05; Si(s) -0.52 -0.42 -1.83; Ti(s) 2.00 -0.22 -1.10; Ti(s) -0.70 2.14 -1.10; Si(s) 0.29 -2.21 -0.29; Si(s) -2.45 0.12 -0.30; Si(s) 1.56 2.05 0.18"}}, "run_times": ["a search for a fragment's poses with the learned potential PET-MAD (110 atoms): 1,128 s on 16 vCPUs (Intel Xeon).", "a search for a step's saddles with the learned potential PET-MAD (110 atoms): 1,957 s on 16 vCPUs (Intel Xeon).", "rev-vdW-DF2 search for a saddle and its ends in our DFT code, with the learned potential PET-MAD choosing the steps (110 atoms): 580 s on 16 vCPUs (Intel Xeon).", "rev-vdW-DF2 relaxation of a slab in our DFT code (90 atoms): 52 s on 16 vCPUs (Intel Xeon).", "rev-vdW-DF2 single point on a slab in our DFT code, with a search for lower electronic states, 3 runs (90 to 110 atoms): 31 to 924 s each on 16 vCPUs (AMD EPYC, Intel Xeon).", "r²SCAN+rVV10 single point on a slab in our DFT code, with a search for lower electronic states, 2 runs (90 to 110 atoms): 119 to 170 s each on 16 vCPUs (AMD EPYC).", "optB88-vdW single point on a slab in our DFT code, with a search for lower electronic states, 2 runs (90 to 110 atoms): 33 to 48 s each on 16 vCPUs (AMD EPYC, Intel Xeon).", "RPBE single point on a slab in our DFT code, with a search for lower electronic states, 2 runs (90 to 110 atoms): 44 to 55 s each on 16 vCPUs (AMD EPYC, Intel Xeon).", "searches for saddles and their ends with a learned potential, and not DFT (110 atoms): 48 s on one shared H100.", "rev-vdW-DF2 force constants of an adsorbate by finite differences in our DFT code, 4 runs (110 atoms): 598 to 1,821 s each on 16 vCPUs (AMD EPYC, Intel Xeon)."]}